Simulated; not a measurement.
{"formula": "PbZrO3", "space_group": "Pbam", "property": "a dopant's or impurity's charge states, levels and formation energy", "of": {"defect": "As on O's site", "site": ["O", "4e", 0, 0, 0.2963]}, "series": ["Guests on O's site in PbZrO3 (Pbam)", "As on O's site in different crystals"], "results": {"r²SCAN": {"method": {"name": "r²SCAN supercell at one k-point, searched from several starting structures in PBEsol, with more supplied afterwards, corrected for its size, and set against HSE06's band edges, with the energies of the states that are stable or nearly so from a larger supercell of 160 atoms", "program": "VASP 6.6.1 for the supercells and the alignment of the band edges, and our DFT code for the host's permittivities, gap in HSE06 and competing phases, with our own scripts for the search, the relaxations and the size correction", "known_error": "As it's run here, 23 levels of single acceptors were 0.20 eV from measured ones on average, or 48% of their mean depth, and mostly too deep. It gave no value for 1 more, which may be the harder ones. The tests of the method as it's run here weren't blind: the calculation, and our rules for which values count, were refined after results on those cases had been seen, though nothing was fitted to them. With earlier builds and no larger supercell, a blind test missed our pass mark on 15 acceptors, whose depths were 0.20 eV from measured ones on average (75% of the mean depth), and mostly too large. Formation energies were checked only for 8 interstitial 3d metals in Si, and were 0.43 eV (16%) from measured ones on average, and mostly too low.", "formation_energies": "They are VASP's, all lowered by 0.18 eV, which is our DFT code's difference from it on single points at a charge of +4, each with its own elements. That is because VASP's PAW files here are lighter. At a charge of +7 the shifted energy still lies about 0.13 eV above our DFT code's."}, "values": {"host_band_gap_in_HSE06_eV": 3.85, "stable_charges": null, "transition_levels": [{"charges": "+7/+5", "above_valence_band_eV": 1.3, "below_conduction_band_eV": 2.55}, {"charges": "+5/+4", "above_valence_band_eV": 1.88, "below_conduction_band_eV": 1.98}, {"charges": "+4/+3", "above_valence_band_eV": null, "below_conduction_band_eV": null}, {"charges": "+3/-1", "above_valence_band_eV": null, "below_conduction_band_eV": null}], "formation_energy_with_fermi_level_at_valence_band_top_eV": {"+7": -8.19, "+6": -6.28, "+5": -5.58, "+4": -3.7, "+3": null, "+2": 0.52, "+1": 2.65, "0": 5.09, "-1": 6.71}, "formation_energy_with_fermi_level_in_mid_gap_eV": null, "growth_for_these_energies": {"favours_the_defect": "most", "chemical_potentials_from_elements_at_0_K_eV": {"As": -0.07, "O": -2.35}, "in_equilibrium_with": ["the phases into which the crystal would decompose, in its place", "solid Pb₃As₂ from Alexandria", "solid PbO from the Materials Project", "solid Pb₂As₂O₅ from the Materials Project"]}, "unpaired_electrons": {"+7": 0, "+5": 0, "+4": 1, "+3": 0, "-1": 0}, "capture_of_a_carrier": {"charge_before": 0, "captures": "electron", "zero_phonon_line_eV": 2.24, "relaxation_energy_eV": 0.88, "mean_phonon_energy_meV": 41, "huang_rhys_factor": null, "classical_barrier_to_nonradiative_capture_eV": 0.52, "emission_peak_if_radiative_eV": 1.36, "emission_width_at_300_K_eV": 0.55}}, "bader_charges": {"method": "Bader's partition of r²SCAN's density in our DFT code, on VASP's structures and spins, in units of e. They are usually much smaller than formal charges.", "by_the_cell's_charge": {"+7": {"guest": 2.22, "atom_that_it_replaces": -1.35, "nearest_neighbours": [{"element": "O", "count": 4, "mean_charge": -1.28, "in_the_perfect_crystal": -1.35}]}, "+5": {"guest": 1.37, "atom_that_it_replaces": -1.35, "nearest_neighbours": [{"element": "O", "count": 3, "in_the_perfect_crystal": -1.35}]}, "+4": {"guest": 1.09, "atom_that_it_replaces": -1.35, "nearest_neighbours": [{"element": "O", "count": 2, "in_the_perfect_crystal": -1.35}]}, "−1": {"guest": -1.2, "atom_that_it_replaces": -1.35, "nearest_neighbours": [{"element": "Pb", "count": 4, "mean_charge": 1.23, "in_the_perfect_crystal": 1.38}, {"element": "Zr", "count": 2, "mean_charge": 2.53, "in_the_perfect_crystal": 2.67}]}}}, "second_code": {"method": "Our DFT code repeated the stable states in r²SCAN as single points on VASP's structures and spins, with its own PAW files and its own energies of the elements. It then searched each for a lower electronic state, with the spin free and the atoms held. The structures, the band edges, any change in a larger supercell and any hydrogen-like estimate are taken from the first calculation, so those aren't checked.", "levels_above_valence_band": {"(+7/+5)": {"VASP_eV": 1.3, "dft_eV": 1.35, "difference_as_percent_of_the_gap": 1.3}, "(+5/+4)": {"VASP_eV": 1.88, "dft_eV": 1.91, "difference_as_percent_of_the_gap": 0.7}}, "search_by_charge": {"+7": "It found no state more than 0.05 eV lower.", "+5": "It found no state more than 0.05 eV lower.", "+4": "It found no state more than 0.05 eV lower.", "−1": "It found no state more than 0.05 eV lower."}}, "g0w0": {"method": "Our DFT code ran G₀W₀ from r²SCAN, without spin–orbit coupling, on the host's own cell, with a k-mesh of 3×2×2, and on the defect's closed shells, with the supercell's 80 sites and one k-point. A closed shell's quasiparticle gives the level with the atoms held, and our own code corrects that for the cell's size, taking its charge as a point. VASP's energy of the relaxation that follows is added where an electron leaves, and subtracted where one arrives. A level that takes several electrons at once is the mean of its steps. These levels weren't converged in the cell's size or checked against measurements, and a d or f level can depend strongly on the functional from which G₀W₀ starts.", "host's_gap_eV": 4.21, "levels": {"(+7/+5)": {"r²SCAN's_level_as_percent_of_HSE06's_gap": 34, "G₀W₀'s_level_above_its_valence_band_eV": 1.35, "as_percent_of_its_gap": 32, "steps": [{"from_charge": 7, "to_charge": 6, "G₀W₀'s_level_with_the_atoms_held_eV": 2.83, "change_in_a_larger_supercell_eV": 0.62}, {"from_charge": 5, "to_charge": 6, "G₀W₀'s_level_with_the_atoms_held_eV": -0.2, "change_in_a_larger_supercell_eV": -0.3}]}, "(+5/+4)": {"r²SCAN's_level_as_percent_of_HSE06's_gap": 49, "G₀W₀'s_level_above_its_valence_band_eV": 1.98, "as_percent_of_its_gap": 47, "steps": [{"from_charge": 5, "to_charge": 4, "G₀W₀'s_level_with_the_atoms_held_eV": 2.81, "change_in_a_larger_supercell_eV": -0.08}]}}}}, "HSE06": {"method": {"name": "HSE06 supercell at one k-point, with the atoms relaxed from where r²SCAN left them after a search in PBEsol, and from the structures that were supplied afterwards, and corrected for its size, with r²SCAN's changes of energy in a larger supercell of 160 atoms", "program": "Our DFT code, after the semilocal runs in VASP 6.6.1, with our own scripts for the search, the relaxations and the size correction", "known_error": "As it's run here, 22 levels of single acceptors were 0.12 eV from measured ones on average, or 29% of their mean depth. It gave no value for 2 more, which may be the harder ones. The tests of the method as it's run here weren't blind: the calculation, and our rules for which values count, were refined after results on those cases had been seen, though nothing was fitted to them."}, "values": {"host_band_gap_eV": 3.93, "stable_charges": null, "transition_levels": [{"charges": "+7/+5", "above_valence_band_eV": 1.54, "below_conduction_band_eV": 2.38}, {"charges": "+5/+4", "above_valence_band_eV": 1.8, "below_conduction_band_eV": 2.12}, {"charges": "+4/-1", "above_valence_band_eV": null, "below_conduction_band_eV": null}]}}, "DD-RSH-CAM": {"method": {"name": "DD-RSH-CAM supercell at one k-point, with the atoms relaxed from where r²SCAN left them after a search in PBEsol, and corrected for its size, with r²SCAN's changes of energy in a larger supercell of 160 atoms", "program": "Our DFT code, after the semilocal runs in VASP 6.6.1, with our own scripts for the search, the relaxations and the size correction", "known_error": "As it's run here, 20 levels of single acceptors were 0.53 eV from measured ones on average, or 122% of their mean depth, and mostly too deep. We count that as a miss. It gave no value for 4 more, which may be the harder ones. The tests of the method as it's run here weren't blind: the calculation, and our rules for which values count, were refined after results on those cases had been seen, though nothing was fitted to them."}, "values": {"stable_charges": null, "transition_levels": null}}}, "explaining_quantities": {"about": "These are for the first supercell, and the charges that came out stable, except those whose energy is only an estimate. Each functional relaxes from the last one's structure, and stops once it's predicted to gain under 8 meV more (16 in r²SCAN, after its first step), so distances may be a few hundredths of an Å off its own minimum, or still the last one's. One k-point can split bonds that should be equal, by as much as 6% for a soft centre in a narrow gap, and so a splitting of that size doesn't show a real distortion. A guest's move off its site may be false too. Orbitals are Kohn–Sham ones at the supercell's one k-point, which misses the band edges, and count from that functional's own valence-band top with no correction for the cell's charge, so they aren't transition levels. The nearest atoms needn't all be bonded.", "host_band_edges_on_r²SCAN's_structure_with_the_mean_potentials_aligned": {"r²SCAN": {"valence_band_top_eV": 0.0, "conduction_band_bottom_eV": 3.27}, "HSE06": {"valence_band_top_eV": -0.44, "conduction_band_bottom_eV": 3.41}}, "host_static_permittivity_in_r²SCAN_principal_values": [45.6, 101.4, 156.6], "r²SCAN": {"moments_and_shares": "within VASP's atomic spheres", "nearest_atoms_of_the_replaced_atom_Å": {"Zr": [2.16, 2.16], "Pb": [2.51, 2.51]}, "by_charge": {"+7": {"is_settled": false, "nearest_atoms_Å": {"O": [1.8, 1.82]}, "guest_off_its_site_Å": 2.08, "largest_move_of_a_host_atom_Å": 2.81, "the_cell's_moment_μB": 0, "highest_filled_orbital": {"eV": -0.31, "percent_on_the_guest": 0}, "lowest_empty_orbital": {"eV": 2.0, "percent_on_the_guest": 18}}, "+5": {"is_settled": false, "nearest_atoms_Å": {"O": [1.98, 1.99], "Pb": [2.75]}, "guest_off_its_site_Å": 1.58, "largest_move_of_a_host_atom_Å": 0.98, "the_cell's_moment_μB": 0, "highest_filled_orbital": {"eV": -0.12, "percent_on_the_guest": 7}, "lowest_empty_orbital": {"eV": 2.05, "percent_on_the_guest": 29}}, "+4": {"is_settled": false, "nearest_atoms_Å": {"O": [1.81, 2.47], "Pb": [2.75]}, "guest_off_its_site_Å": 1.99, "largest_move_of_a_host_atom_Å": 0.81, "the_cell's_moment_μB": 1, "moment_on_the_guest_μB": 0.25, "highest_filled_orbital": {"eV": 1.49, "percent_on_the_guest": 28}, "lowest_empty_orbital": {"eV": 2.17, "percent_on_the_guest": 30}}, "-1": {"is_settled": false, "nearest_atoms_Å": {"Zr": [2.54, 2.55], "Pb": [2.85, 2.86, 2.89, 2.89], "O": [3.13, 3.13, 3.15, 3.16]}, "guest_off_its_site_Å": 0.04, "largest_move_of_a_host_atom_Å": 0.46, "the_cell's_moment_μB": 0, "highest_filled_orbital": {"eV": 1.01, "percent_on_the_guest": 30}, "lowest_empty_orbital": {"eV": 3.69, "percent_on_the_guest": 1}}}}, "HSE06": {"moments_and_shares": "Hirshfeld's and Voronoi's, in our DFT code", "nearest_atoms_of_the_replaced_atom_Å": {"Zr": [2.16, 2.16], "Pb": [2.5, 2.5]}, "by_charge": {"+7": {"is_settled": false, "nearest_atoms_Å": {"O": [1.8]}, "guest_off_its_site_Å": 2.08, "largest_move_of_a_host_atom_Å": 2.8, "the_cell's_moment_μB": 0, "highest_filled_orbital": {"eV": -0.37, "percent_on_the_guest": 0}, "lowest_empty_orbital": {"eV": 2.9, "percent_on_the_guest": 15}}, "+5": {"is_settled": false, "nearest_atoms_Å": {"O": [1.97, 1.98], "Pb": [2.76]}, "guest_off_its_site_Å": 1.61, "largest_move_of_a_host_atom_Å": 1.03, "the_cell's_moment_μB": 0, "highest_filled_orbital": {"eV": -0.02, "percent_on_the_guest": 11}, "lowest_empty_orbital": {"eV": 2.78, "percent_on_the_guest": 31}}, "+4": {"is_settled": false, "nearest_atoms_Å": {"O": [1.8, 2.52], "Pb": [2.77]}, "guest_off_its_site_Å": 2.01, "largest_move_of_a_host_atom_Å": 0.82, "the_cell's_moment_μB": 1, "moment_on_the_guest_μB": 0.35, "highest_filled_orbital": {"percent_on_the_guest": 31}, "lowest_empty_orbital": {"eV": 2.89, "percent_on_the_guest": 32}}, "-1": {"is_settled": false, "nearest_atoms_Å": {"Zr": [2.54, 2.55], "Pb": [2.83, 2.84, 2.84, 2.84], "O": [3.11, 3.12, 3.13, 3.14]}, "guest_off_its_site_Å": 0.04, "largest_move_of_a_host_atom_Å": 0.45, "the_cell's_moment_μB": 0, "highest_filled_orbital": {"eV": 1.12, "percent_on_the_guest": 36}, "lowest_empty_orbital": {"eV": 4.32, "percent_on_the_guest": 2}}}}}, "structure": {"host": {"relaxed_in": "r²SCAN", "relaxed_by": "our DFT code", "cell": {"a": 5.916, "b": 11.826, "c": 8.22}, "sites": [["Pb", "4g", 0.2027, 0.1301, 0], ["Pb", "4h", 0.1936, 0.1242, 0.5], ["Zr", "8i", 0.2397, 0.3762, 0.2504], ["O", "4e", 0, 0, 0.2963], ["O", "4f", 0, 0.5, 0.2687], ["O", "4g", 0.1987, 0.9032, 0], ["O", "4h", 0.2235, 0.8446, 0.5], ["O", "8i", 0.0328, 0.2382, 0.2205]], "starting_structure": "a measured one from the Crystallography Open Database"}, "defect_in_r²SCAN": {"supercell_vectors_Å": [[-5.916, 0.0, 8.22], [5.916, 0.0, 8.22], [0.0, 11.826, 0.0]], "the_16_nearest_atoms_from_the_guest_by_charge_Å": {"+7, not settled": [["O", 1.3, 1.23, -0.12], ["O", -1.22, -1.2, -0.54], ["O", -1.23, 1.29, -0.29], ["O", 1.27, -1.24, -0.36], ["Pb", -0.07, -0.21, 2.54], ["Pb", 0.1, 0.04, -3.04], ["Zr", -3.09, -0.05, -0.36], ["Zr", 3.07, 0.02, -0.67], ["Zr", 0.0, -3.12, -0.37], ["Zr", 0.0, 3.12, -0.47], ["O", -0.26, -2.75, 1.66], ["O", -3.07, -0.35, 1.63], ["O", 0.3, 2.73, -2.5], ["O", 0.22, 3.36, 1.61], ["O", 1.43, 1.29, 3.21], ["O", 2.81, 0.39, -2.53]], "+5, not settled": [["O", 0.0, 0.0, 1.74], ["O", 1.33, -1.46, 0.09], ["O", -1.34, 1.47, 0.09], ["Pb", 2.03, 1.84, -0.15], ["Pb", -2.04, -1.84, -0.12], ["Zr", 1.64, -1.62, -2.03], ["Zr", -1.64, 1.63, -2.03], ["Zr", 1.59, -1.56, 2.21], ["Zr", -1.59, 1.56, 2.21], ["O", 2.84, 0.07, -1.87], ["O", -2.84, -0.07, -1.87], ["O", -0.2, -2.69, -2.07], ["O", 0.2, 2.7, -2.07], ["O", -3.09, 0.13, 2.07], ["O", 3.08, -0.13, 2.08], ["O", -0.11, -2.87, 2.45]], "+4, not settled": [["O", 1.42, 1.09, -0.14], ["O", -1.17, 1.38, -0.14], ["O", 1.81, -1.68, 0.07], ["Pb", 0.26, -0.22, -2.73], ["Pb", 0.29, 0.03, 2.76], ["Zr", -3.0, 0.0, -0.05], ["Zr", 0.22, 3.08, 0.04], ["O", -2.38, -0.45, -1.98], ["O", -2.52, -0.04, 1.94], ["Zr", 0.39, -3.18, -0.06], ["Zr", 3.21, -0.15, 0.01], ["O", 0.45, 2.62, 2.06], ["O", -0.08, -2.74, -2.04], ["O", 0.02, -3.11, 1.99], ["O", 0.58, 3.2, -2.05], ["O", 3.34, 0.2, 2.07]], "-1, not settled": [["Zr", -1.82, 1.72, -0.42], ["Zr", 1.82, -1.73, -0.41], ["Pb", 1.46, 1.49, 1.95], ["Pb", -1.45, -1.51, 1.95], ["Pb", -1.15, -1.52, -2.17], ["Pb", 1.16, 1.51, -2.18], ["O", 1.73, -2.02, 1.65], ["O", -1.73, 2.01, 1.65], ["O", -0.03, 3.04, -0.8], ["O", 0.05, -3.05, -0.79], ["O", -1.49, 1.37, -2.46], ["O", 1.5, -1.38, -2.46], ["O", 0.01, 0.0, 3.29], ["O", 3.26, -0.3, -0.34], ["O", -3.27, 0.3, -0.36], ["O", -2.89, -2.82, -0.75]]}}}, "notes": {"on all the methods": ["The perfect crystal gains by a distortion that a defect or a carrier set off in another calculation, so it is probably unstable at 0 K. These numbers count from the undistorted form, and a state whose cell has taken up that distortion comes out too low.", "Charges from +7 to −1 were calculated, in a supercell of 80 atoms whose images lie 10.1 Å apart. There, at one mean-value k-point, away from Γ, VASP relaxed 292 defect structures with PBEsol, and then, with r²SCAN, the best at each charge that the defect held. A relaxation stops, often at its first step in the second functional, once it is predicted to gain under 4 meV more in the first or 8 meV in the second (16 after its first step), and that gain is counted. One that runs out of steps may have up to 50 meV left. The size correction (after Kumagai and Oba) uses a static permittivity of 46 to 157 by axis. Of the structures in PBEsol, 100 began from random distortions on the reported site, at charges of +7, +6, +5, +4, +3, +2, +1, 0 and −1, and 16 of these came to no usable end. Where PBEsol left other forms near the best there, the lowest few were relaxed in r²SCAN too. Last, 20 in PBEsol began from the best structure of a nearby charge. That stage found no clearly lower state that is counted. Since the first supercell's size can decide between close structures, one more of them, at a charge of +4, was relaxed in r²SCAN in a larger one too. No clearly lower state came of that. After all that, one more structure on the reported site was supplied, since other runs of ours suggested a lower state or a further stable charge. At +7 there was one from an earlier pass of this study, which the present one had replaced or dropped. That one was relaxed in r²SCAN in the first supercell and, if it was sound there, in the larger one, which decides. That lowered r²SCAN's own state by 0.16 eV at +7. No such find was supplied at other charges, whose changes in the larger supercell stay as they were. Any other site is compared with this one as it was before those finds. Each of three sites of O had its own search through the charges. The numbers here are for the site O1, on which the defect costs least in r²SCAN, to within 0.05 eV, at a charge of +4. Of the five sites that O has, only three were calculated.", "An element's sites are numbered in the order in which the structure lists them.", "Every value leaves out spin–orbit coupling, which in r²SCAN narrows the host's gap by 0.29 eV (9%).", "The host was relaxed with its symmetry kept. On a coarser k-mesh that both codes took, VASP's gap with the supercell's PAW files differs from our DFT code's in HSE06 by +0.016 eV (+0.4%), and in DD-RSH-CAM by +0.048 eV (+1.1%). The conduction-band bottom is set by our DFT code's gap, so depths below it from VASP's cells would change by as much against VASP's own.", "DD-RSH-CAM's share of exact exchange comes from the electronic permittivity in r²SCAN, and wasn't made self-consistent. Fitted to the screening in the random-phase approximation on r²SCAN's bands, its inverse range is 1.36 Å⁻¹.", "The search can still miss a lower structure. In 91 settled defects of a random sample, twelve further random starting structures at each charge that they held lowered the least energy at some Fermi level by over 0.1 eV in 11, in r²SCAN's first supercell. The median of those falls was 0.4 eV (17% of the gap), and the largest 1.9 eV. Counting unstable charges too, 27 of 424 states fell by over 0.1 eV. This record's values include no such further random structures.", "To scale any error here, 0.1 eV is 2.6% of this crystal's gap in HSE06. The tests and other runs of ours that the methods' notes cite mostly used earlier builds of the programs."], "on r²SCAN": ["Aligned by the mean electrostatic potential, HSE06's valence-band top lies 0.45 eV below r²SCAN's, and its conduction-band bottom 0.14 eV above r²SCAN's, whose gap is 3.27 eV with the supercell's settings. Unless it is said below, a deep level stays put while those edges move, so its depth changes by that edge's shift.", "With r²SCAN, VASP also relaxed the states that are stable or nearly so in a larger supercell, of 160 atoms whose images lie 14.4 Å apart, and corrected them likewise. That changed their energies by −0.21 eV at +7, +0.41 eV at +6, +0.11 eV at +5, +0.03 eV at +4, +0.13 eV at +3, +0.04 eV at +2, +0.01 eV at +1, +0.19 eV at 0 and −0.04 eV at −1. The results include those changes, while the structures are the first cell's. Any other charge takes the change of the nearest one that was repeated. Counting from the valence-band top, the first cell alone gave (+7/+5) at 1.14 eV; (+5/+4) at 1.96 eV; (+4/−1) at 2.10 eV. Not all of that is settled. A still larger cell might move (+7/+5) by up to as much again, either way.", "The level (+7/+5) takes more than one electron at once (negative U), and there the charge +6 lies 0.60 eV higher.", "At a charge of −1, it has 2 Zr at 2.54 Å and 4 Pb at 2.85 to 2.89 Å, where O had 2 Zr at 2.16 Å and 2 Pb at 2.50 Å. At a charge of +4, with one unpaired electron and 35% of the atoms' spin on one As, it has 2 O at 1.80 Å, where O had 2 Zr at 2.16 Å and 2 Pb at 2.50 Å (of which 2 Pb are now 2.77 to 4.49 Å away and 2 Zr are now 3.01 to 3.21 Å away), and lies 2.0 Å off the site, and 2 Pb atoms have moved 0.8 Å away from the defect's site. At a charge of +7, it has 4 O at 1.80 Å and 1 Pb at 2.55 Å, where O had 2 Zr at 2.16 Å and 2 Pb at 2.50 Å (of which 1 Pb is now 4.39 Å away and 2 Zr are now 3.15 Å away), and lies 2.1 Å off the site, and one O atom has moved 2.8 Å towards the defect's site.", "At a charge of +1 it or the atoms near it can rearrange, but the best such structure that was found misses being stable by 0.10 eV where it comes nearest: it has 2 O at 2.02 to 2.42 Å and 1 Pb at 2.68 Å, where O had 2 Zr at 2.16 Å and 2 Pb at 2.50 Å (of which 1 Pb is now 4.36 Å away and 2 Zr are now 2.90 to 3.00 Å away), and lies 1.8 Å off the site, and 2 Pb atoms have moved 0.7 to 0.8 Å away from the defect's site.", "These energies put the crystal 34 meV per atom above its competing phases of other formulas, so it is taken as level with them, which narrows the chemical potentials' range or fixes them.", "At a charge of 0 the defect can capture an electron from the conduction-band bottom, which frees 2.24 eV. The atoms then move, by 19.1 amu^½ Å in mass-weighted distance, and give 0.88 eV to phonons, so the emission peaks at 1.36 eV. That relaxation includes its change of +0.05 eV from the first supercell to the larger one in r²SCAN, since that cell changed the two charges' energies unequally. Of the first supercell's 0.83 eV, 0.29 eV is the correction for the cell's size, mostly for the ions' polarisation beyond it. The motion and its forces are only those within the cell. By the forces that set off that motion, the phonons' mean energy is 41 meV. That makes the band 0.45 eV wide at half its height in the cold, and 0.55 eV at 300 K. The two states' parabolas cross 0.52 eV up, which is the classical barrier to capture without light. Any error in HSE06's gap passes into these energies. This capture is at the level (0/−1), 1.62 eV above the valence-band top and 2.24 eV below the conduction-band bottom. That isn't among the levels above, since the state at a charge of 0 misses being stable by 0.47 eV where it comes nearest. In that state, with one unpaired electron and 56% of the atoms' spin on one As and one Pb, it has 2 Zr at 2.61 Å, 3 Pb at 2.69 to 2.96 Å and 5 O at 3.07 to 3.16 Å, where O had 2 Zr at 2.16 Å, 3 Pb at 2.50 to 3.12 Å and 5 O at 2.82 to 2.97 Å, and lies 0.8 Å off the site, and 2 O atoms have moved 0.7 to 0.9 Å away from the defect's site. Stiff modes rule the phonons' mean energy, and far softer ones the atoms' motion, so that Huang–Rhys factor can't be trusted. In our tests of an earlier version of this method in GaN, emission peaks were 0.15 to 0.9 eV too low, or 4 to 26% of its gap.", "At a charge of +7 at least one starting structure didn't settle, or moved atoms too far out for this cell, and is left out. At a charge of +7 the correction for the cell's size is 1.5 eV. It takes the charge as a point, and hasn't been tested here at so high a charge, so what rests on that state is less sure than usual.", "The levels on the other sites are only for information, and are from r²SCAN's energies in the first supercell, counted from HSE06's valence-band top. On O3 it costs 0.59 eV more in mid-gap, and has (+3/−1) at 2.03 eV.", "The closed shell at a charge of +3 came out unstable beside a stable open one, from whose structure it may not have been started. So a lower form or spin of it may have been missed, and its energy and levels aren't settled. That charge may be the lowest in mid-gap, so the energy there isn't settled.", "These numbers aren't settled, and are only for information. The charges that came out stable are +7, +5, +4 and −1. With the Fermi level at the valence-band top, the formation energy came out at −1.49 eV at a charge of +3. Counted from the valence-band top, the runs put the level (+4/−1) at 2.08 eV. In mid-gap the formation energy came out at 4.01 eV.", "O₂ is taken as no richer than at 1000 K and 1 bar, and all else is at 0 K. With the Fermi level less than 1.17 eV above the valence-band top its energy is below zero, so it would form until it had pushed the Fermi level back.", "The size correction reaches 1.5 eV in the first supercell, so the energy at a charge of +7 is less sure. Its structure at a charge of +3 isn't described here, and may differ by bonds that are broken or made. In such a compound of Pb, HSE06's gap may be too wide as well as too narrow, and the levels' depths err with it. The edges' error also passes into the formation energies of charged states, and of those with a shallow or localised carrier.", "The chemical potentials rest on energies at 0 K in r²SCAN, by our DFT code, of the elements, the host and any competing phases, each relaxed within its symmetry and searched for lower magnetic states in small cells. Those phases were picked from lists of known and predicted crystals by earlier calculations and learned potentials' estimates, so one may have been missed. Unmeasured cells that seem to be only the host with a little of the guest weren't counted.", "The potentials depend on a compound of which our lists have no measured structure. If it isn't really so stable, the defect would usually cost less.", "At a charge of +4 and +7 it has moved so far that it is really an interstitial beside a vacancy.", "Only the nearest neighbours are listed, so longer bonds may be left out."], "on HSE06": ["Our DFT code then relaxed the perfect cell and ten of the defect's structures in HSE06, on the same lattice. The perfect cell's atoms moved by up to 0.05 Å, which gained 0.08 eV, and the defect's structures were given the same moves beforehand. The valence-band top and the gap of 3.92 eV are HSE06's by our DFT code for the crystal's own cell, whose atoms were relaxed likewise, but on a k-mesh and with its symmetry kept. That widened the gap by 0.07 eV.", "The study in r²SCAN has these doubts. The closed shell at a charge of +3 came out unstable beside a stable open one, from whose structure it may not have been started. So a lower form or spin of it may have been missed, and its energy and levels aren't settled. That charge may be the lowest in mid-gap, so the energy there isn't settled. The hybrid started only from what was supplied, and from that study's structures, so a level beside a charge of +3 isn't settled here either.", "At each structure's end our DFT code searched for a lower electronic state, with the net spin free. The atoms were held in that search, so it can miss a state that is lower only once they have moved. For the states that count it found none more than 0.03 eV lower.", "Last, this hybrid relaxed the defect straight from each supplied structure. At +7 that gave the state that counts, whose gain on relaxing is from there.", "With r²SCAN, VASP also relaxed the states that are stable or nearly so in a larger supercell, of 160 atoms whose images lie 14.4 Å apart, and corrected them likewise. That changed their energies by −0.21 eV at +7, +0.41 eV at +6, +0.11 eV at +5, +0.03 eV at +4, +0.13 eV at +3, +0.04 eV at +2, +0.01 eV at +1, +0.19 eV at 0 and −0.04 eV at −1. HSE06 wasn't run in that cell, and its energies at those charges are given the same changes. A still larger cell might move a level by up to as much again, either way. Any other charge takes the change of the nearest one that was repeated.", "As the Fermi level rises through the gap, the defect's charge seems to go from +7 to +5, then +4, then −1. (+7/+5) lies 1.54 eV above the valence-band top and 2.38 eV below the conduction-band bottom. It takes more than one electron at once (negative U), and there the charge +6 lies 0.60 eV higher. (+5/+4) lies 1.80 eV above the valence-band top and 2.12 eV below the conduction-band bottom. (+4/−1) isn't settled, and came out 2.12 eV above the valence-band top and 1.80 eV below the conduction-band bottom. It takes more than one electron at once (negative U), and there the charge +3 lies 0.26 eV higher, +2 lies 0.15 eV higher, +1 lies 0.22 eV higher and 0 lies 0.65 eV higher.", "Counting from the valence-band top, the study from r²SCAN's energies, in HSE06's gap of 3.85 eV on r²SCAN's structure, has (+7/+5) at 1.30 eV; (+5/+4) at 1.88 eV; (+4/−1) at 2.08 eV. Not all of that study's levels are settled.", "At a charge of −1, it has 2 Zr at 2.54 Å and 4 Pb at 2.84 Å, where O had 2 Zr at 2.16 Å and 2 Pb at 2.50 Å.", "At a charge of +1 it can rearrange, but the best such structure that was found misses being stable by 0.22 eV where it comes nearest: it has 1 O at 1.95 Å and 1 Pb at 2.69 Å, where O had 2 Zr at 2.16 Å and 2 Pb at 2.50 Å (of which 1 Pb is now 4.33 Å away and 2 Zr are now 2.87 to 3.03 Å away), and lies 1.8 Å off the site, and 2 Pb atoms have moved 0.7 to 0.8 Å away from the defect's site.", "The defect's own relaxation in HSE06 gained 0.00 eV at +7, 0.12 eV at +6, 0.09 eV at +5, 0.05 eV at +4, 0.05 eV at +3, 0.06 eV at +2, 0.06 eV at +1, 0.05 eV at 0 and 0.04 eV at −1.", "At a charge of +7 at least one starting structure didn't settle, or moved atoms too far out for this cell, and is left out. At a charge of +7 the correction for the cell's size is 0.4 eV. It takes the charge as a point, and hasn't been tested here at so high a charge, so what rests on that state is less sure than usual.", "The levels on the other sites are only for information, and are from r²SCAN's energies in the first supercell, counted from HSE06's valence-band top. On O3 it costs 0.59 eV more in mid-gap, and has (+3/−1) at 2.03 eV.", "In such a compound of Pb, HSE06's gap may be too wide as well as too narrow, and the levels' depths err with it.", "At a charge of +4 and +7 it has moved so far that it is really an interstitial beside a vacancy.", "Only the nearest neighbours are listed, so longer bonds may be left out."], "on DD-RSH-CAM": ["Our DFT code then relaxed the perfect cell and nine of the defect's structures in DD-RSH-CAM, on the same lattice. The perfect cell's atoms moved by up to 0.17 Å, which gained 0.35 eV, and the defect's structures were given the same moves beforehand. The valence-band top and the gap of 4.42 eV are DD-RSH-CAM's by our DFT code for the crystal's own cell, whose atoms were relaxed likewise, but on a k-mesh and with its symmetry kept. That widened the gap by 0.08 eV. DD-RSH-CAM's share of exact exchange falls from 100% at short range to 18% at long range, which is the inverse of the crystal's electronic permittivity, and is half way between at 0.4 Å. Where a band edge is made of d levels whose shell isn't full, DD-RSH-CAM's gap can be far too wide: by 1 to 3 eV in the monoxides from MnO to NiO (Liu et al., 2020, J. Phys.: Condens. Matter 32, 015502). In our tests it is 0.7 eV too wide in TiO₂, whose shell is empty, and in LiCoO₂, whose cobalt has no moment, it is 6.5 eV where HSE06 gives 4.2.", "At each structure's end our DFT code searched for a lower electronic state, with the net spin free. The atoms were held in that search, so it can miss a state that is lower only once they have moved. For the states that count it found none more than 0.03 eV lower.", "This hybrid was run on no supplied structure.", "With r²SCAN, VASP also relaxed the states that are stable or nearly so in a larger supercell, of 160 atoms whose images lie 14.4 Å apart, and corrected them likewise. That changed their energies by −0.21 eV at +7, +0.41 eV at +6, +0.11 eV at +5, +0.03 eV at +4, +0.13 eV at +3, +0.04 eV at +2, +0.01 eV at +1, +0.19 eV at 0 and −0.04 eV at −1. DD-RSH-CAM wasn't run in that cell, and its energies at those charges are given the same changes. A still larger cell might move a level by up to as much again, either way. Any other charge takes the change of the nearest one that was repeated.", "Its levels in DD-RSH-CAM aren't settled, since not every run finished soundly.", "Counting from the valence-band top, the study from r²SCAN's energies, in HSE06's gap of 3.9 eV, has (+7/+5) at 1.30 eV; (+5/+4) at 1.88 eV; (+4/−1) at 2.08 eV. That puts (+7/+5) 2.55 eV, (+5/+4) 1.97 eV and (+4/−1) 1.77 eV below HSE06's conduction-band bottom. Not all of that study's levels are settled.", "These further numbers aren't settled. States at a charge of +7 and +6 aren't counted, since in the hybrid even the atoms far from the defect moved a long way. If they are counted, then by DD-RSH-CAM's own states, at +7, +6, +5, +4, +3, +2, +1, 0 and −1, (+7/+5) lies 2.05 eV above the valence-band top, (+5/+4) lies 2.07 eV above the valence-band top, (+4/−1) lies 1.92 eV below the conduction-band bottom and the uncounted state at a charge of +6 misses being stable by 0.38 eV."]}, "run_times": ["HSE06 single point, with a search for lower states, in our DFT code (80 atoms): 17 s on one H100.", "HSE06 relaxation, with a search for lower states, in our DFT code (80 atoms): 17 s on one H200.", "HSE06 band edges of the host in our DFT code (40 atoms): 43 s on 16 vCPUs (AMD EPYC).", "HSE06 relaxation of the host's own cell in our DFT code (40 atoms): 519 s on 8 vCPUs (Intel Xeon).", "HSE06 band edges of the host in our DFT code (40 atoms): 272 s on 8 vCPUs (Intel Xeon).", "HSE06 relaxation, with a search for lower states, in our DFT code, 10 runs (80 atoms): 529 to 4,778 s each on 8 vCPUs (AMD EPYC, Intel Xeon).", "DD-RSH-CAM single point, with a search for lower states, in our DFT code (80 atoms): 790 s on 8 vCPUs (AMD EPYC).", "DD-RSH-CAM relaxation, with a search for lower states, in our DFT code, 11 runs (80 atoms): 965 to 11,301 s each on 8 vCPUs (AMD EPYC, Intel Xeon).", "DD-RSH-CAM band edges of the host in our DFT code (40 atoms): 105 s on 16 vCPUs (AMD EPYC).", "DD-RSH-CAM relaxation of the host's own cell in our DFT code (40 atoms): 431 s on 8 vCPUs (AMD EPYC).", "DD-RSH-CAM band edges of the host in our DFT code (40 atoms): 444 s on 8 vCPUs (Intel Xeon).", "HSE06 single point of a reference in our DFT code, 2 runs (2 atoms): 10 to 57 s each on 8 vCPUs (AMD EPYC).", "r²SCAN single point, with a search for lower states, in our DFT code, 5 runs (80 atoms): 45 to 103 s each on 8 vCPUs (AMD EPYC, Intel Xeon).", "r²SCAN single point of a reference in our DFT code, 2 runs (2 atoms): 6 to 9 s each on 8 vCPUs (AMD EPYC).", "G₀W₀ of the host in our DFT code (40 atoms): 79 s on 16 vCPUs (AMD EPYC).", "G₀W₀ of a doped supercell in our DFT code, 5 runs (80 atoms): 130 to 401 s each on 16 vCPUs (AMD EPYC, Intel Xeon)."]}